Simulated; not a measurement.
{"formula": "BiUSe4", "space_group": "C2/m", "property": "altermagnetism and spin splitting", "method": {"name": "r²SCAN+rVV10", "program": "dft", "known_error": "Its classing of a given order agreed with a second analysis for all 137 antiferromagnets in our tests, so it is as sure as the calculated order and structure."}, "notes": ["The values leave out spin–orbit coupling.", "The remaining notes are on the crystal's structure and ground state.", "A partly filled 5f shell has several states in r²SCAN, and a calculation can end in one that is up to 0.1 eV per atom above the lowest, with another gap and another ranking of the magnetic orders.", "The moments on uranium are the spins alone, without the orbital moment, which opposes the spin and is usually as large or larger. The real moments on uranium, and their order, may be quite different, or they may vanish.", "r²SCAN puts the filled 5f levels of uranium too high and the empty ones too low, so the real gap may be much wider than r²SCAN's.", "With spin–orbit coupling a gap in r²SCAN+rVV10 is usually too narrow, so it needn't be nearer the real one than the gap without.", "r²SCAN+rVV10 can choose the wrong magnetic order, or give one to a crystal that really has none."], "values": {"is_altermagnet": false, "largest_spin_moment_within_a_sphere_μB": 1.37}, "structure": {"cell": {"a": 12.483, "b": 4.157, "c": 7.137, "beta": 101.04}, "sites": [["Bi", "2a", 0, 0, 0], ["U", "2d", 0, 0.5, 0.5], ["Se", "4i", 0.1241, 0, 0.3915], ["Se", "4i", 0.3718, 0, 0.1454]], "relaxed_in": "r²SCAN+rVV10", "starting_structure": "a calculated one from the Alexandria database"}, "ground_state": {"method": "r²SCAN+rVV10", "program": "dft", "energy_above_hull_meV_per_atom": 45, "magnetic_order": "antiferromagnetic"}, "notes_on_the_results": {"notes": ["In the calculated order, spins are opposed in all of the U–U pairs at 4.16 Å. The real crystal's pattern can be another.", "It isn't an altermagnet, since a translation takes one spin's atoms to the other's, which makes the two spins' bands the same at every k-point. None of the orders that were searched is one."]}}